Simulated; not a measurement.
{"material": "amorphous Ga₀.₉Ca₀.₁O₁.₄₅ on GaN", "family": "amorphous insulators on GaN and silicon carbide", "design": {"channel": "GaN", "host": "Ga", "guest": "Ca", "share": 0.1, "nitrogen": 0}, "what": "one periodic stack of amorphous Ga₀.₉Ca₀.₁O₁.₄₅ and GaN(0001), with two interfaces", "formula": "Ca5Ga166H18N120O83", "method": "Quenched from the melt with the learned potential PET-MAD, and partly relaxed in r²SCAN with the channel's inner planes held. The barriers use this stack's line-up, HSE06 edges for the channel, and dielectric-dependent PBE0 edges for the vibrating glass. The channel is two mirrored halves, whose backs are capped with hydrogen and face each other across a gap.", "check_against_measurements": {"summary": "Barriers for holes were compared with 18 photoemission values from three groups, mostly of simple oxides on GaN. A change of insulator within one group's values was 0.63 eV off, against 1.03 eV for predicting no change, but among the metal oxides alone it was hardly better than predicting no change. Barriers for electrons failed the same check (1.6 eV off, no better than no change), and oxynitrides, the interface's own dipole and the other properties are unchecked.", "properties": {"barrier for holes": {"bar": "missed, with an error in a change of 0.63 eV, where 0.5 was allowed and predicting no change gives 1.03", "least_change_taken_as_resolved": "0.65 eV"}}, "failed": {"barrier for electrons": "an error in a change of 1.63 eV, against a bar of 0.50 and 1.60 for predicting no change"}}, "known_limit": "Against 12 measured cases on GaN and SiC, ten of this method's conduction edges were within about 0.8 eV, as often high as low. MgO's was about 3 eV too low, and that of an oxide of Al and Ti 1.5 eV too high. So a change in the barrier for electrons between insulators was no better than predicting none.", "caveats": ["By our own rule, a cell is partly crystallised if its cations' strongest Bragg peak is over half a perfect crystal's. Glassy ones have 0.15 to 0.4 of it, and some lie between.", "The hybrid's gaps of these glasses can miss those of real films by about 2 eV either way. Silica's is 9.9 eV against a measured 8.9 (Afanas'ev and Stesmans, 2000), and MgO's barriers on GaN are 2.3 eV for holes and 0.1 for electrons, against a measured 1.2 and 2.8 (Supardan and colleagues, 2019)."], "against_photoemission": "This very pair wasn't compared. In the check's Ga₂O₃ on GaN, the insulator's conduction edge over the channel's valence edge is 0.38 eV below one group's measured value, and the barrier for holes is within 0.1 eV of one group's measured value. This design may miss by another amount.", "quench_ps": 13.8, "partly_crystallised": false, "strongest_bragg_peak_of_the_cations": 0.291, "barriers_ev": {"electrons": -0.126, "holes": 1.834}, "r2scan_gap_at_one_k_point_ev": 1.987, "largest_force_left_ev_angstrom": 0.09, "structure_from_learned_potential": {"lattice_angstrom": [[9.567, 5.524, 0.0], [-9.567, 5.524, 0.0], [0.0, 0.0, 46.344]], "sites_fractional": [["Ga", 0.9982, 0.4951, 0.6053], ["Ga", 0.1653, 0.8322, 0.6043], ["Ga", 0.9961, 0.9951, 0.6069], ["Ga", 0.1643, 0.3317, 0.6065], ["Ga", 0.333, 0.6633, 0.6039], ["Ga", 0.333, 0.1676, 0.6062], ["Ga", 0.4992, 0.4971, 0.6041], ["Ga", 0.666, 0.8311, 0.6039], ["Ga", 0.4956, 0.997, 0.6044], ["Ga", 0.6673, 0.3336, 0.6049], ["Ga", 0.8305, 0.6641, 0.6056], ["Ga", 0.834, 0.1633, 0.6042], ["N", 0.165, 0.6637, 0.5918], ["N", 0.3308, 0.0012, 0.5911], ["N", 0.1631, 0.1634, 0.5931], ["N", 0.3312, 0.4944, 0.591], ["N", 0.4997, 0.8318, 0.5906], ["N", 0.4996, 0.3308, 0.5911], ["N", 0.6655, 0.6638, 0.5912], ["N", 0.8329, 0.9961, 0.5908], ["N", 0.666, 0.1654, 0.5922], ["N", 0.8335, 0.5001, 0.5915], ["N", 0.9961, 0.8299, 0.5916], ["N", 0.0003, 0.3311, 0.5908], ["Ga", 0.1662, 0.6661, 0.5495], ["Ga", 0.333, 0.0006, 0.5493], ["Ga", 0.1659, 0.1662, 0.5503], ["Ga", 0.3327, 0.4987, 0.5492], ["Ga", 0.5001, 0.8332, 0.549], ["Ga", 0.4997, 0.3326, 0.5493], ["Ga", 0.6668, 0.6663, 0.5492], ["Ga", 0.8338, 0.9995, 0.5492], ["Ga", 0.6667, 0.1666, 0.5496], ["Ga", 0.8336, 0.5004, 0.5495], ["Ga", 0.9991, 0.8331, 0.5496], ["Ga", 0.0007, 0.3332, 0.5493], ["N", 0.0, 0.5, 0.5356], ["N", 0.1667, 0.8333, 0.5356], ["N", 0.0, 0.0, 0.5356], ["N", 0.1667, 0.3333, 0.5356], ["N", 0.3333, 0.6667, 0.5356], ["N", 0.3333, 0.1667, 0.5356], ["N", 0.5, 0.5, 0.5356], ["N", 0.6667, 0.8333, 0.5356], ["N", 0.5, 0.0, 0.5356], ["N", 0.6667, 0.3333, 0.5356], ["N", 0.8333, 0.6667, 0.5356], ["N", 0.8333, 0.1667, 0.5356], ["Ga", 0.0, 0.5, 0.4933], ["Ga", 0.1667, 0.8333, 0.4933], ["Ga", 0.0, 0.0, 0.4933], ["Ga", 0.1667, 0.3333, 0.4933], ["Ga", 0.3333, 0.6667, 0.4933], ["Ga", 0.3333, 0.1667, 0.4933], ["Ga", 0.5, 0.5, 0.4933], ["Ga", 0.6667, 0.8333, 0.4933], ["Ga", 0.5, 0.0, 0.4933], ["Ga", 0.6667, 0.3333, 0.4933], ["Ga", 0.8333, 0.6667, 0.4933], ["Ga", 0.8333, 0.1667, 0.4933], ["N", 0.1667, 0.6667, 0.4795], ["N", 0.3333, 1.0, 0.4795], ["N", 0.1667, 0.1667, 0.4795], ["N", 0.3333, 0.5, 0.4795], ["N", 0.5, 0.8333, 0.4795], ["N", 0.5, 0.3333, 0.4795], ["N", 0.6667, 0.6667, 0.4795], ["N", 0.8333, 1.0, 0.4795], ["N", 0.6667, 0.1667, 0.4795], ["N", 0.8333, 0.5, 0.4795], ["N", 0.0, 0.8333, 0.4795], ["N", 1.0, 0.3333, 0.4795], ["Ga", 0.1667, 0.6667, 0.4373], ["Ga", 0.3333, 1.0, 0.4373], ["Ga", 0.1667, 0.1667, 0.4373], ["Ga", 0.3333, 0.5, 0.4373], ["Ga", 0.5, 0.8333, 0.4373], ["Ga", 0.5, 0.3333, 0.4373], ["Ga", 0.6667, 0.6667, 0.4373], ["Ga", 0.8333, 1.0, 0.4373], ["Ga", 0.6667, 0.1667, 0.4373], ["Ga", 0.8333, 0.5, 0.4373], ["Ga", 0.0, 0.8333, 0.4373], ["Ga", 1.0, 0.3333, 0.4373], ["N", 0.0, 0.5, 0.4235], ["N", 0.1667, 0.8333, 0.4235], ["N", 0.0, 0.0, 0.4235], ["N", 0.1667, 0.3333, 0.4235], ["N", 0.3333, 0.6667, 0.4235], ["N", 0.3333, 0.1667, 0.4235], ["N", 0.5, 0.5, 0.4235], ["N", 0.6667, 0.8333, 0.4235], ["N", 0.5, 0.0, 0.4235], ["N", 0.6667, 0.3333, 0.4235], ["N", 0.8333, 0.6667, 0.4235], ["N", 0.8333, 0.1667, 0.4235], ["Ga", 0.0, 0.5, 0.3813], ["Ga", 0.1667, 0.8333, 0.3813], ["Ga", 0.0, 0.0, 0.3813], ["Ga", 0.1667, 0.3333, 0.3813], ["Ga", 0.3333, 0.6667, 0.3813], ["Ga", 0.3333, 0.1667, 0.3813], ["Ga", 0.5, 0.5, 0.3813], ["Ga", 0.6667, 0.8333, 0.3813], ["Ga", 0.5, 0.0, 0.3813], ["Ga", 0.6667, 0.3333, 0.3813], ["Ga", 0.8333, 0.6667, 0.3813], ["Ga", 0.8333, 0.1667, 0.3813], ["N", 0.1667, 0.6667, 0.3674], ["N", 0.3333, 1.0, 0.3674], ["N", 0.1667, 0.1667, 0.3674], ["N", 0.3333, 0.5, 0.3674], ["N", 0.5, 0.8333, 0.3674], ["N", 0.5, 0.3333, 0.3674], ["N", 0.6667, 0.6667, 0.3674], ["N", 0.8333, 1.0, 0.3674], ["N", 0.6667, 0.1667, 0.3674], ["N", 0.8333, 0.5, 0.3674], ["N", 0.0, 0.8333, 0.3674], ["N", 1.0, 0.3333, 0.3674], ["H", 0.3333, 1.0, 0.3454], ["H", 0.1667, 0.1667, 0.3454], ["H", 0.3333, 0.5, 0.3454], ["H", 0.5, 0.8333, 0.3454], ["H", 0.6667, 0.6667, 0.3454], ["H", 0.6667, 0.1667, 0.3454], ["H", 0.8333, 0.5, 0.3454], ["H", 0.0, 0.8333, 0.3454], ["H", 1.0, 0.3333, 0.3454], ["Ga", 0.999, 0.4964, 0.0007], ["Ga", 0.1708, 0.8297, 0.001], ["Ga", 0.0046, 0.0009, 0.999], ["Ga", 0.1691, 0.3341, 0.0013], ["Ga", 0.3342, 0.6617, 0.9976], ["Ga", 0.3368, 0.163, 0.002], ["Ga", 0.4982, 0.4975, 0.0001], ["Ga", 0.6705, 0.8302, 0.9978], ["Ga", 0.5026, 0.001, 0.998], ["Ga", 0.6702, 0.3365, 0.0002], ["Ga", 0.8374, 0.6645, 0.0019], ["Ga", 0.8319, 0.1644, 0.9989], ["N", 0.1699, 0.6627, 0.0141], ["N", 0.3375, 0.9968, 0.0144], ["N", 0.1696, 0.1659, 0.0144], ["N", 0.3352, 0.5011, 0.0145], ["N", 0.5018, 0.8322, 0.0108], ["N", 0.501, 0.333, 0.0138], ["N", 0.6665, 0.6644, 0.0141], ["N", 0.8351, 0.9981, 0.0127], ["N", 0.666, 0.1651, 0.0136], ["N", 0.8356, 0.4979, 0.0156], ["N", 0.0058, 0.8355, 0.0136], ["N", 0.9989, 0.3285, 0.0136], ["Ga", 0.1675, 0.6658, 0.0558], ["Ga", 0.3344, 0.9994, 0.0562], ["Ga", 0.1666, 0.1662, 0.0561], ["Ga", 0.3339, 0.5008, 0.0561], ["Ga", 0.5002, 0.8331, 0.0545], ["Ga", 0.5007, 0.3339, 0.056], ["Ga", 0.6663, 0.6667, 0.0558], ["Ga", 0.8335, 0.9997, 0.0551], ["Ga", 0.6664, 0.1662, 0.0555], ["Ga", 0.8336, 0.4995, 0.0566], ["Ga", 0.001, 0.8341, 0.0558], ["Ga", 0.9994, 0.3323, 0.0557], ["N", 0.0, 0.5, 0.0699], ["N", 0.1667, 0.8333, 0.0699], ["N", 0.0, 0.0, 0.0699], ["N", 0.1667, 0.3333, 0.0699], ["N", 0.3333, 0.6667, 0.0699], ["N", 0.3333, 0.1667, 0.0699], ["N", 0.5, 0.5, 0.0699], ["N", 0.6667, 0.8333, 0.0699], ["N", 0.5, 0.0, 0.0699], ["N", 0.6667, 0.3333, 0.0699], ["N", 0.8333, 0.6667, 0.0699], ["N", 0.8333, 0.1667, 0.0699], ["Ga", 0.0, 0.5, 0.1121], ["Ga", 0.1667, 0.8333, 0.1121], ["Ga", 0.0, 0.0, 0.1121], ["Ga", 0.1667, 0.3333, 0.1121], ["Ga", 0.3333, 0.6667, 0.1121], ["Ga", 0.3333, 0.1667, 0.1121], ["Ga", 0.5, 0.5, 0.1121], ["Ga", 0.6667, 0.8333, 0.1121], ["Ga", 0.5, 0.0, 0.1121], ["Ga", 0.6667, 0.3333, 0.1121], ["Ga", 0.8333, 0.6667, 0.1121], ["Ga", 0.8333, 0.1667, 0.1121], ["N", 0.1667, 0.6667, 0.1259], ["N", 0.3333, 1.0, 0.1259], ["N", 0.1667, 0.1667, 0.1259], ["N", 0.3333, 0.5, 0.1259], ["N", 0.5, 0.8333, 0.1259], ["N", 0.5, 0.3333, 0.1259], ["N", 0.6667, 0.6667, 0.1259], ["N", 0.8333, 1.0, 0.1259], ["N", 0.6667, 0.1667, 0.1259], ["N", 0.8333, 0.5, 0.1259], ["N", 0.0, 0.8333, 0.1259], ["N", 1.0, 0.3333, 0.1259], ["Ga", 0.1667, 0.6667, 0.1681], ["Ga", 0.3333, 1.0, 0.1681], ["Ga", 0.1667, 0.1667, 0.1681], ["Ga", 0.3333, 0.5, 0.1681], ["Ga", 0.5, 0.8333, 0.1681], ["Ga", 0.5, 0.3333, 0.1681], ["Ga", 0.6667, 0.6667, 0.1681], ["Ga", 0.8333, 1.0, 0.1681], ["Ga", 0.6667, 0.1667, 0.1681], ["Ga", 0.8333, 0.5, 0.1681], ["Ga", 0.0, 0.8333, 0.1681], ["Ga", 1.0, 0.3333, 0.1681], ["N", 0.0, 0.5, 0.1819], ["N", 0.1667, 0.8333, 0.1819], ["N", 0.0, 0.0, 0.1819], ["N", 0.1667, 0.3333, 0.1819], ["N", 0.3333, 0.6667, 0.1819], ["N", 0.3333, 0.1667, 0.1819], ["N", 0.5, 0.5, 0.1819], ["N", 0.6667, 0.8333, 0.1819], ["N", 0.5, 0.0, 0.1819], ["N", 0.6667, 0.3333, 0.1819], ["N", 0.8333, 0.6667, 0.1819], ["N", 0.8333, 0.1667, 0.1819], ["Ga", 0.0, 0.5, 0.2242], ["Ga", 0.1667, 0.8333, 0.2242], ["Ga", 0.0, 0.0, 0.2242], ["Ga", 0.1667, 0.3333, 0.2242], ["Ga", 0.3333, 0.6667, 0.2242], ["Ga", 0.3333, 0.1667, 0.2242], ["Ga", 0.5, 0.5, 0.2242], ["Ga", 0.6667, 0.8333, 0.2242], ["Ga", 0.5, 0.0, 0.2242], ["Ga", 0.6667, 0.3333, 0.2242], ["Ga", 0.8333, 0.6667, 0.2242], ["Ga", 0.8333, 0.1667, 0.2242], ["N", 0.1667, 0.6667, 0.238], ["N", 0.3333, 1.0, 0.238], ["N", 0.1667, 0.1667, 0.238], ["N", 0.3333, 0.5, 0.238], ["N", 0.5, 0.8333, 0.238], ["N", 0.5, 0.3333, 0.238], ["N", 0.6667, 0.6667, 0.238], ["N", 0.8333, 1.0, 0.238], ["N", 0.6667, 0.1667, 0.238], ["N", 0.8333, 0.5, 0.238], ["N", 0.0, 0.8333, 0.238], ["N", 1.0, 0.3333, 0.238], ["H", 0.3333, 1.0, 0.26], ["H", 0.1667, 0.1667, 0.26], ["H", 0.3333, 0.5, 0.26], ["H", 0.5, 0.8333, 0.26], ["H", 0.6667, 0.6667, 0.26], ["H", 0.6667, 0.1667, 0.26], ["H", 0.8333, 0.5, 0.26], ["H", 0.0, 0.8333, 0.26], ["H", 1.0, 0.3333, 0.26], ["O", 0.1699, 0.2252, 0.7946], ["O", 0.1992, 0.3367, 0.9623], ["O", 0.9526, 0.0465, 0.7474], ["O", 0.2803, 0.2779, 0.9151], ["O", 0.8716, 0.2652, 0.7524], ["O", 0.3438, 0.1902, 0.6461], ["O", 0.1743, 0.5823, 0.853], ["Ga", 0.5373, 0.4685, 0.7267], ["Ga", 0.6431, 0.8845, 0.7782], ["O", 0.653, 0.9804, 0.6859], ["Ga", 0.1569, 0.2826, 0.8897], ["O", 0.6801, 0.9328, 0.8597], ["Ca", 0.8483, 0.5064, 0.9305], ["O", 0.4417, 0.6582, 0.8477], ["O", 0.9829, 0.5648, 0.7528], ["O", 0.8246, 0.8265, 0.6904], ["Ca", 0.459, 0.7825, 0.7246], ["O", 0.2634, 0.9739, 0.9056], ["O", 0.4255, 0.0637, 0.7811], ["Ga", 0.4513, 0.5747, 0.7858], ["Ga", 0.4145, 0.1086, 0.7385], ["Ga", 0.4836, 0.1237, 0.8183], ["Ga", 0.9798, 0.3115, 0.6659], ["Ga", 0.9565, 0.2062, 0.7276], ["O", 0.3543, 0.8226, 0.6882], ["Ga", 0.1489, 0.107, 0.8244], ["O", 0.6756, 0.8322, 0.743], ["Ga", 0.1216, 0.5496, 0.7762], ["O", 0.5747, 0.1258, 0.8526], ["O", 0.229, 0.0885, 0.7349], ["O", 0.6666, 0.3581, 0.6448], ["O", 0.1396, 0.9266, 0.6907], ["O", 0.3292, 0.3919, 0.6955], ["O", 0.1529, 0.8415, 0.6434], ["Ga", 0.5072, 0.9348, 0.8606], ["Ga", 0.1929, 0.1772, 0.9471], ["Ca", 0.8459, 0.007, 0.9338], ["Ga", 0.8733, 0.6327, 0.7667], ["Ga", 0.1453, 0.1469, 0.7602], ["O", 0.478, 0.4379, 0.805], ["O", 0.6874, 0.8177, 0.9581], ["O", 0.6205, 0.7355, 0.8011], ["Ga", 0.0831, 0.8022, 0.8155], ["O", 0.1975, 0.46, 0.904], ["O", 0.2159, 0.283, 0.8519], ["Ga", 0.5068, 0.3164, 0.666], ["Ga", 0.8554, 0.6351, 0.8478], ["O", 0.726, 0.6844, 0.8578], ["Ga", 0.5886, 0.5515, 0.8874], ["O", 0.8302, 0.6538, 0.9634], ["O", 0.4642, 0.5958, 0.9043], ["O", 0.5028, 0.4957, 0.6445], ["O", 0.7145, 0.0581, 0.7924], ["Ga", 0.1312, 0.8922, 0.7297], ["Ga", 0.6337, 0.7625, 0.8405], ["Ca", 0.1699, 0.1566, 0.6784], ["O", 0.9564, 0.0427, 0.8314], ["O", 0.8468, 0.4683, 0.8571], ["O", 0.0248, 0.0311, 0.9591], ["O", 0.7246, 0.6069, 0.9132], ["Ga", 0.3265, 0.6146, 0.8825], ["O", 0.3193, 0.1321, 0.9622], ["O", 0.7276, 0.2638, 0.9078], ["O", 0.4653, 0.143, 0.6902], ["Ga", 0.9981, 0.4473, 0.8421], ["O", 0.5052, 0.6706, 0.6858], ["Ga", 0.3998, 0.3414, 0.8413], ["O", 0.8972, 0.6624, 0.807], ["O", 0.2893, 0.8913, 0.7402], ["O", 0.0846, 0.6529, 0.9104], ["Ga", 0.8308, 0.4666, 0.6678], ["O", 0.8222, 0.6614, 0.6472], ["Ga", 0.6376, 0.1368, 0.6951], ["O", 0.6791, 0.3403, 0.9611], ["O", 0.1836, 0.7281, 0.7966], ["Ga", 0.312, 0.9398, 0.6687], ["Ga", 0.8185, 0.9904, 0.6666], ["Ga", 0.2537, 0.4546, 0.7241], ["O", 0.8005, 0.1465, 0.9595], ["O", 0.2093, 0.8231, 0.962], ["O", 0.0051, 0.5058, 0.9617], ["O", 0.4649, 0.9661, 0.6429], ["O", 0.4543, 0.8048, 0.772], ["O", 0.9514, 0.796, 0.7441], ["Ga", 0.9877, 0.8107, 0.6658], ["Ga", 0.1836, 0.8049, 0.888], ["O", 0.5029, 0.0279, 0.9562], ["Ga", 0.6767, 0.651, 0.948], ["O", 0.3549, 0.6563, 0.6427], ["O", 0.6697, 0.8281, 0.6442], ["O", 0.0527, 0.7696, 0.8552], ["O", 0.3481, 0.1602, 0.8312], ["Ga", 0.6716, 0.1889, 0.9444], ["O", 0.6482, 0.2808, 0.7963], ["O", 0.9748, 0.1307, 0.8941], ["O", 0.4047, 0.8847, 0.8265], ["O", 0.9995, 0.4269, 0.8032], ["O", 0.9579, 0.1441, 0.6909], ["O", 0.8013, 0.3017, 0.688], ["O", 0.6874, 0.5394, 0.7581], ["O", 0.859, 0.1519, 0.6428], ["O", 0.1298, 0.9635, 0.7995], ["Ga", 0.8759, 0.0851, 0.8603], ["O", 0.3645, 0.8055, 0.8846], ["O", 0.5441, 0.4019, 0.8655], ["O", 0.9639, 0.4533, 0.6439], ["O", 0.479, 0.2999, 0.7465], ["O", 0.4969, 0.5133, 0.9599], ["O", 0.0789, 0.4203, 0.6989], ["O", 0.6201, 0.4802, 0.6916], ["Ga", 0.1602, 0.6469, 0.9451], ["Ga", 0.6958, 0.1813, 0.768], ["Ga", 0.0467, 0.5549, 0.7155], ["Ga", 0.3412, 0.8755, 0.7784], ["Ga", 0.3507, 0.5059, 0.6628], ["Ga", 0.3343, 0.4806, 0.9368], ["O", 0.8778, 0.2546, 0.852], ["O", 0.9806, 0.9743, 0.6472], ["Ga", 0.6595, 0.6615, 0.6692], ["Ga", 0.3093, 0.6848, 0.8248], ["O", 0.2133, 0.5916, 0.7385], ["Ga", 0.7301, 0.2772, 0.8694], ["Ga", 0.3261, 0.9885, 0.9421], ["O", 0.9587, 0.6192, 0.6908], ["O", 0.283, 0.5553, 0.7963], ["O", 0.5857, 0.1064, 0.7352], ["O", 0.4363, 0.5394, 0.7455], ["Ca", 0.9532, 0.2055, 0.7971], ["Ga", 0.574, 0.3818, 0.7808], ["O", 0.1367, 0.2974, 0.7432], ["Ga", 0.4932, 0.8242, 0.6635], ["O", 0.1687, 0.3505, 0.6469], ["O", 0.3123, 0.6297, 0.9567], ["Ga", 0.8434, 0.8727, 0.73]]}, "structure_after_r2scan": {"lattice_angstrom": [[9.567, 5.524, 0.0], [-9.567, 5.524, 0.0], [0.0, 0.0, 46.344]], "sites_fractional": [["Ga", 0.9966, 0.497, 0.6054], ["Ga", 0.1603, 0.8315, 0.6035], ["Ga", 0.995, 0.9978, 0.6067], ["Ga", 0.1622, 0.3339, 0.6064], ["Ga", 0.3318, 0.6649, 0.6037], ["Ga", 0.3324, 0.1707, 0.6069], ["Ga", 0.4975, 0.4985, 0.6046], ["Ga", 0.6646, 0.8338, 0.6041], ["Ga", 0.4914, 0.9978, 0.605], ["Ga", 0.666, 0.3363, 0.6058], ["Ga", 0.828, 0.6662, 0.6059], ["Ga", 0.8318, 0.165, 0.6043], ["N", 0.1635, 0.6645, 0.5916], ["N", 0.3273, 0.0022, 0.5915], ["N", 0.1628, 0.1662, 0.5932], ["N", 0.3303, 0.4961, 0.5911], ["N", 0.4984, 0.8345, 0.5909], ["N", 0.4991, 0.3331, 0.5915], ["N", 0.6632, 0.6657, 0.5915], ["N", 0.8314, 0.9983, 0.5909], ["N", 0.6627, 0.1665, 0.5928], ["N", 0.832, 0.5023, 0.5919], ["N", 0.9927, 0.8316, 0.5913], ["N", 0.998, 0.3327, 0.5909], ["Ga", 0.166, 0.666, 0.5494], ["Ga", 0.3328, 0.0011, 0.5495], ["Ga", 0.1661, 0.1666, 0.5504], ["Ga", 0.3327, 0.4988, 0.5493], ["Ga", 0.5002, 0.8338, 0.5491], ["Ga", 0.4997, 0.3329, 0.5495], ["Ga", 0.6666, 0.6665, 0.5493], ["Ga", 0.8337, 0.9998, 0.5492], ["Ga", 0.6661, 0.1668, 0.5499], ["Ga", 0.8333, 0.5006, 0.5496], ["Ga", 0.9984, 0.8333, 0.5494], ["Ga", 0.0005, 0.3335, 0.5493], ["N", 0.0, 0.5, 0.5356], ["N", 0.1667, 0.8333, 0.5356], ["N", 0.0, 0.0, 0.5356], ["N", 0.1667, 0.3333, 0.5356], ["N", 0.3333, 0.6667, 0.5356], ["N", 0.3333, 0.1667, 0.5356], ["N", 0.5, 0.5, 0.5356], ["N", 0.6667, 0.8333, 0.5356], ["N", 0.5, 0.0, 0.5356], ["N", 0.6667, 0.3333, 0.5356], ["N", 0.8333, 0.6667, 0.5356], ["N", 0.8333, 0.1667, 0.5356], ["Ga", 0.0, 0.5, 0.4933], ["Ga", 0.1667, 0.8333, 0.4933], ["Ga", 0.0, 0.0, 0.4933], ["Ga", 0.1667, 0.3333, 0.4933], ["Ga", 0.3333, 0.6667, 0.4933], ["Ga", 0.3333, 0.1667, 0.4933], ["Ga", 0.5, 0.5, 0.4933], ["Ga", 0.6667, 0.8333, 0.4933], ["Ga", 0.5, 0.0, 0.4933], ["Ga", 0.6667, 0.3333, 0.4933], ["Ga", 0.8333, 0.6667, 0.4933], ["Ga", 0.8333, 0.1667, 0.4933], ["N", 0.1667, 0.6667, 0.4795], ["N", 0.3333, 1.0, 0.4795], ["N", 0.1667, 0.1667, 0.4795], ["N", 0.3333, 0.5, 0.4795], ["N", 0.5, 0.8333, 0.4795], ["N", 0.5, 0.3333, 0.4795], ["N", 0.6667, 0.6667, 0.4795], ["N", 0.8333, 1.0, 0.4795], ["N", 0.6667, 0.1667, 0.4795], ["N", 0.8333, 0.5, 0.4795], ["N", 0.0, 0.8333, 0.4795], ["N", 1.0, 0.3333, 0.4795], ["Ga", 0.1667, 0.6667, 0.4373], ["Ga", 0.3333, 1.0, 0.4373], ["Ga", 0.1667, 0.1667, 0.4373], ["Ga", 0.3333, 0.5, 0.4373], ["Ga", 0.5, 0.8333, 0.4373], ["Ga", 0.5, 0.3333, 0.4373], ["Ga", 0.6667, 0.6667, 0.4373], ["Ga", 0.8333, 1.0, 0.4373], ["Ga", 0.6667, 0.1667, 0.4373], ["Ga", 0.8333, 0.5, 0.4373], ["Ga", 0.0, 0.8333, 0.4373], ["Ga", 1.0, 0.3333, 0.4373], ["N", 0.0, 0.5, 0.4235], ["N", 0.1667, 0.8333, 0.4235], ["N", 0.0, 0.0, 0.4235], ["N", 0.1667, 0.3333, 0.4235], ["N", 0.3333, 0.6667, 0.4235], ["N", 0.3333, 0.1667, 0.4235], ["N", 0.5, 0.5, 0.4235], ["N", 0.6667, 0.8333, 0.4235], ["N", 0.5, 0.0, 0.4235], ["N", 0.6667, 0.3333, 0.4235], ["N", 0.8333, 0.6667, 0.4235], ["N", 0.8333, 0.1667, 0.4235], ["Ga", 0.0, 0.5, 0.3813], ["Ga", 0.1667, 0.8333, 0.3813], ["Ga", 0.0, 0.0, 0.3813], ["Ga", 0.1667, 0.3333, 0.3813], ["Ga", 0.3333, 0.6667, 0.3813], ["Ga", 0.3333, 0.1667, 0.3813], ["Ga", 0.5, 0.5, 0.3813], ["Ga", 0.6667, 0.8333, 0.3813], ["Ga", 0.5, 0.0, 0.3813], ["Ga", 0.6667, 0.3333, 0.3813], ["Ga", 0.8333, 0.6667, 0.3813], ["Ga", 0.8333, 0.1667, 0.3813], ["N", 0.1667, 0.6667, 0.3674], ["N", 0.3333, 1.0, 0.3674], ["N", 0.1667, 0.1667, 0.3674], ["N", 0.3333, 0.5, 0.3674], ["N", 0.5, 0.8333, 0.3674], ["N", 0.5, 0.3333, 0.3674], ["N", 0.6667, 0.6667, 0.3674], ["N", 0.8333, 1.0, 0.3674], ["N", 0.6667, 0.1667, 0.3674], ["N", 0.8333, 0.5, 0.3674], ["N", 0.0, 0.8333, 0.3674], ["N", 1.0, 0.3333, 0.3674], ["H", 0.3333, 1.0, 0.3454], ["H", 0.1667, 0.1667, 0.3454], ["H", 0.3333, 0.5, 0.3454], ["H", 0.5, 0.8333, 0.3454], ["H", 0.6667, 0.6667, 0.3454], ["H", 0.6667, 0.1667, 0.3454], ["H", 0.8333, 0.5, 0.3454], ["H", 0.0, 0.8333, 0.3454], ["H", 1.0, 0.3333, 0.3454], ["Ga", 0.0006, 0.4989, 0.0008], ["Ga", 0.1721, 0.8321, 0.0013], ["Ga", 0.0063, 0.0038, 0.9989], ["Ga", 0.1707, 0.3367, 0.0015], ["Ga", 0.3355, 0.6639, 0.9979], ["Ga", 0.3373, 0.1654, 0.0022], ["Ga", 0.4997, 0.5002, 0.0001], ["Ga", 0.6722, 0.8329, 0.998], ["Ga", 0.504, 0.0035, 0.9982], ["Ga", 0.6715, 0.3386, 0.0004], ["Ga", 0.8386, 0.6666, 0.0022], ["Ga", 0.833, 0.1661, 0.9992], ["N", 0.1714, 0.6651, 0.0142], ["N", 0.3389, 0.9994, 0.0144], ["N", 0.1708, 0.1684, 0.0145], ["N", 0.3369, 0.5035, 0.0145], ["N", 0.5031, 0.8345, 0.0109], ["N", 0.5022, 0.3352, 0.0137], ["N", 0.6678, 0.6666, 0.0142], ["N", 0.8369, 0.0003, 0.0128], ["N", 0.6673, 0.1671, 0.0137], ["N", 0.837, 0.5, 0.0156], ["N", 0.0073, 0.838, 0.0135], ["N", 0.0003, 0.3307, 0.0135], ["Ga", 0.1676, 0.6661, 0.0559], ["Ga", 0.3346, 0.9998, 0.0562], ["Ga", 0.1667, 0.1666, 0.0562], ["Ga", 0.3341, 0.5011, 0.0562], ["Ga", 0.5003, 0.8335, 0.0546], ["Ga", 0.5008, 0.3343, 0.0559], ["Ga", 0.6664, 0.6669, 0.0559], ["Ga", 0.8337, 0.9999, 0.0552], ["Ga", 0.6665, 0.1665, 0.0556], ["Ga", 0.8337, 0.4997, 0.0567], ["Ga", 0.0012, 0.8346, 0.0558], ["Ga", 0.9994, 0.3326, 0.0558], ["N", 0.0, 0.5, 0.0699], ["N", 0.1667, 0.8333, 0.0699], ["N", 0.0, 0.0, 0.0699], ["N", 0.1667, 0.3333, 0.0699], ["N", 0.3333, 0.6667, 0.0699], ["N", 0.3333, 0.1667, 0.0699], ["N", 0.5, 0.5, 0.0699], ["N", 0.6667, 0.8333, 0.0699], ["N", 0.5, 0.0, 0.0699], ["N", 0.6667, 0.3333, 0.0699], ["N", 0.8333, 0.6667, 0.0699], ["N", 0.8333, 0.1667, 0.0699], ["Ga", 0.0, 0.5, 0.1121], ["Ga", 0.1667, 0.8333, 0.1121], ["Ga", 0.0, 0.0, 0.1121], ["Ga", 0.1667, 0.3333, 0.1121], ["Ga", 0.3333, 0.6667, 0.1121], ["Ga", 0.3333, 0.1667, 0.1121], ["Ga", 0.5, 0.5, 0.1121], ["Ga", 0.6667, 0.8333, 0.1121], ["Ga", 0.5, 0.0, 0.1121], ["Ga", 0.6667, 0.3333, 0.1121], ["Ga", 0.8333, 0.6667, 0.1121], ["Ga", 0.8333, 0.1667, 0.1121], ["N", 0.1667, 0.6667, 0.1259], ["N", 0.3333, 1.0, 0.1259], ["N", 0.1667, 0.1667, 0.1259], ["N", 0.3333, 0.5, 0.1259], ["N", 0.5, 0.8333, 0.1259], ["N", 0.5, 0.3333, 0.1259], ["N", 0.6667, 0.6667, 0.1259], ["N", 0.8333, 1.0, 0.1259], ["N", 0.6667, 0.1667, 0.1259], ["N", 0.8333, 0.5, 0.1259], ["N", 0.0, 0.8333, 0.1259], ["N", 1.0, 0.3333, 0.1259], ["Ga", 0.1667, 0.6667, 0.1681], ["Ga", 0.3333, 1.0, 0.1681], ["Ga", 0.1667, 0.1667, 0.1681], ["Ga", 0.3333, 0.5, 0.1681], ["Ga", 0.5, 0.8333, 0.1681], ["Ga", 0.5, 0.3333, 0.1681], ["Ga", 0.6667, 0.6667, 0.1681], ["Ga", 0.8333, 1.0, 0.1681], ["Ga", 0.6667, 0.1667, 0.1681], ["Ga", 0.8333, 0.5, 0.1681], ["Ga", 0.0, 0.8333, 0.1681], ["Ga", 1.0, 0.3333, 0.1681], ["N", 0.0, 0.5, 0.1819], ["N", 0.1667, 0.8333, 0.1819], ["N", 0.0, 0.0, 0.1819], ["N", 0.1667, 0.3333, 0.1819], ["N", 0.3333, 0.6667, 0.1819], ["N", 0.3333, 0.1667, 0.1819], ["N", 0.5, 0.5, 0.1819], ["N", 0.6667, 0.8333, 0.1819], ["N", 0.5, 0.0, 0.1819], ["N", 0.6667, 0.3333, 0.1819], ["N", 0.8333, 0.6667, 0.1819], ["N", 0.8333, 0.1667, 0.1819], ["Ga", 0.0, 0.5, 0.2242], ["Ga", 0.1667, 0.8333, 0.2242], ["Ga", 0.0, 0.0, 0.2242], ["Ga", 0.1667, 0.3333, 0.2242], ["Ga", 0.3333, 0.6667, 0.2242], ["Ga", 0.3333, 0.1667, 0.2242], ["Ga", 0.5, 0.5, 0.2242], ["Ga", 0.6667, 0.8333, 0.2242], ["Ga", 0.5, 0.0, 0.2242], ["Ga", 0.6667, 0.3333, 0.2242], ["Ga", 0.8333, 0.6667, 0.2242], ["Ga", 0.8333, 0.1667, 0.2242], ["N", 0.1667, 0.6667, 0.238], ["N", 0.3333, 1.0, 0.238], ["N", 0.1667, 0.1667, 0.238], ["N", 0.3333, 0.5, 0.238], ["N", 0.5, 0.8333, 0.238], ["N", 0.5, 0.3333, 0.238], ["N", 0.6667, 0.6667, 0.238], ["N", 0.8333, 1.0, 0.238], ["N", 0.6667, 0.1667, 0.238], ["N", 0.8333, 0.5, 0.238], ["N", 0.0, 0.8333, 0.238], ["N", 1.0, 0.3333, 0.238], ["H", 0.3333, 1.0, 0.26], ["H", 0.1667, 0.1667, 0.26], ["H", 0.3333, 0.5, 0.26], ["H", 0.5, 0.8333, 0.26], ["H", 0.6667, 0.6667, 0.26], ["H", 0.6667, 0.1667, 0.26], ["H", 0.8333, 0.5, 0.26], ["H", 0.0, 0.8333, 0.26], ["H", 1.0, 0.3333, 0.26], ["O", 0.1785, 0.2365, 0.7945], ["O", 0.2037, 0.3421, 0.9626], ["O", 0.9615, 0.0675, 0.7468], ["O", 0.2857, 0.2889, 0.9154], ["O", 0.8738, 0.2775, 0.753], ["O", 0.3465, 0.198, 0.6468], ["O", 0.1849, 0.5997, 0.8527], ["Ga", 0.5635, 0.4872, 0.7297], ["Ga", 0.6487, 0.8958, 0.7786], ["O", 0.6467, 0.986, 0.6863], ["Ga", 0.164, 0.2946, 0.8896], ["O", 0.6902, 0.9468, 0.8611], ["Ca", 0.8514, 0.5113, 0.9307], ["O", 0.4517, 0.6811, 0.8481], ["O", 0.0, 0.5866, 0.7531], ["O", 0.8269, 0.8381, 0.6908], ["Ca", 0.4718, 0.8027, 0.7246], ["O", 0.2628, 0.9819, 0.9065], ["O", 0.428, 0.0775, 0.7813], ["Ga", 0.4613, 0.5828, 0.7873], ["Ga", 0.4238, 0.1286, 0.7368], ["Ga", 0.481, 0.1181, 0.8196], ["Ga", 0.9783, 0.3159, 0.6658], ["Ga", 0.9681, 0.237, 0.7265], ["O", 0.3432, 0.8108, 0.6886], ["Ga", 0.1558, 0.1173, 0.824], ["O", 0.6835, 0.8425, 0.7438], ["Ga", 0.135, 0.5639, 0.7762], ["O", 0.5817, 0.1377, 0.8543], ["O", 0.2348, 0.1077, 0.7331], ["O", 0.6673, 0.3677, 0.6456], ["O", 0.141, 0.9304, 0.6894], ["O", 0.3211, 0.3976, 0.6952], ["O", 0.1323, 0.8231, 0.6426], ["Ga", 0.5161, 0.948, 0.8628], ["Ga", 0.1954, 0.1831, 0.9468], ["Ca", 0.8491, 0.0113, 0.9333], ["Ga", 0.8885, 0.6513, 0.7674], ["Ga", 0.1524, 0.1657, 0.7593], ["O", 0.4871, 0.4473, 0.8065], ["O", 0.6926, 0.8234, 0.9584], ["O", 0.6266, 0.7476, 0.8017], ["Ga", 0.0934, 0.8146, 0.8164], ["O", 0.2037, 0.4715, 0.9038], ["O", 0.2243, 0.2961, 0.8521], ["Ga", 0.5084, 0.3262, 0.6672], ["Ga", 0.8632, 0.6471, 0.8481], ["O", 0.7317, 0.6945, 0.8578], ["Ga", 0.5947, 0.561, 0.8872], ["O", 0.8314, 0.6563, 0.9637], ["O", 0.47, 0.6048, 0.904], ["O", 0.5008, 0.5, 0.6453], ["O", 0.7216, 0.0683, 0.7934], ["Ga", 0.1376, 0.9114, 0.7292], ["Ga", 0.6434, 0.7785, 0.8411], ["Ca", 0.1706, 0.165, 0.678], ["O", 0.9643, 0.0561, 0.8314], ["O", 0.856, 0.4813, 0.8577], ["O", 0.0268, 0.0375, 0.9591], ["O", 0.7292, 0.6136, 0.9132], ["Ga", 0.333, 0.6273, 0.8826], ["O", 0.3202, 0.1367, 0.9623], ["O", 0.7364, 0.2692, 0.908], ["O", 0.4813, 0.1755, 0.6938], ["Ga", 0.008, 0.4615, 0.8422], ["O", 0.5047, 0.678, 0.6864], ["Ga", 0.4063, 0.3459, 0.8426], ["O", 0.908, 0.6746, 0.8076], ["O", 0.2954, 0.9098, 0.7387], ["O", 0.0891, 0.6602, 0.9105], ["Ga", 0.8324, 0.4715, 0.6685], ["O", 0.8165, 0.6688, 0.6475], ["Ga", 0.639, 0.1468, 0.6963], ["O", 0.6834, 0.3438, 0.9613], ["O", 0.1965, 0.7446, 0.7966], ["Ga", 0.2843, 0.9068, 0.6674], ["Ga", 0.8166, 0.9981, 0.6672], ["Ga", 0.2736, 0.4712, 0.726], ["O", 0.8022, 0.1482, 0.9597], ["O", 0.2128, 0.8276, 0.9622], ["O", 0.0084, 0.5114, 0.9619], ["O", 0.4499, 0.9611, 0.6437], ["O", 0.4614, 0.8236, 0.7721], ["O", 0.9595, 0.8133, 0.7442], ["Ga", 0.9792, 0.8182, 0.6658], ["Ga", 0.1879, 0.814, 0.8887], ["O", 0.5053, 0.0334, 0.9564], ["Ga", 0.68, 0.6563, 0.948], ["O", 0.3541, 0.6598, 0.6426], ["O", 0.6677, 0.8357, 0.6447], ["O", 0.0599, 0.7818, 0.8559], ["O", 0.3506, 0.1641, 0.8326], ["Ga", 0.6756, 0.193, 0.9443], ["O", 0.655, 0.2858, 0.7981], ["O", 0.9832, 0.1422, 0.8942], ["O", 0.4146, 0.9062, 0.8284], ["O", 0.0124, 0.4425, 0.8033], ["O", 0.9575, 0.1514, 0.6911], ["O", 0.8013, 0.3068, 0.688], ["O", 0.7014, 0.55, 0.7605], ["O", 0.8552, 0.1556, 0.643], ["O", 0.1343, 0.9723, 0.7995], ["Ga", 0.8853, 0.0996, 0.8605], ["O", 0.3717, 0.8182, 0.8863], ["O", 0.5525, 0.4088, 0.8663], ["O", 0.964, 0.4585, 0.6442], ["O", 0.4911, 0.3151, 0.7484], ["O", 0.5002, 0.5196, 0.9599], ["O", 0.0674, 0.4187, 0.7005], ["O", 0.6249, 0.4964, 0.6927], ["Ga", 0.1636, 0.6518, 0.9452], ["Ga", 0.6988, 0.1893, 0.769], ["Ga", 0.0556, 0.5678, 0.7156], ["Ga", 0.345, 0.8917, 0.7762], ["Ga", 0.3477, 0.5105, 0.663], ["Ga", 0.338, 0.4864, 0.9368], ["O", 0.8884, 0.2694, 0.8523], ["O", 0.9809, 0.9811, 0.647], ["Ga", 0.6568, 0.6667, 0.6697], ["Ga", 0.3205, 0.7047, 0.8245], ["O", 0.2258, 0.6055, 0.7376], ["Ga", 0.7389, 0.29, 0.8696], ["Ga", 0.3286, 0.994, 0.9426], ["O", 0.9585, 0.6234, 0.6913], ["O", 0.2961, 0.5725, 0.7964], ["O", 0.5888, 0.1099, 0.7361], ["O", 0.4507, 0.5502, 0.7468], ["Ca", 0.9611, 0.2189, 0.7965], ["Ga", 0.5842, 0.3892, 0.7833], ["O", 0.1436, 0.3206, 0.7452], ["Ga", 0.4914, 0.8267, 0.6637], ["O", 0.1649, 0.3548, 0.6468], ["O", 0.3148, 0.6334, 0.957], ["Ga", 0.8527, 0.893, 0.7304]]}, "definitions": "The barrier for holes is the channel's valence edge less the insulator's, and that for electrons is the insulator's conduction edge less the channel's. By our own rule, the glass's valence edge passes over one filled level for every 20 anions, which in oxides usually puts it 0.2 to 0.7 eV under the highest, and with nitrogen can put it further. Its conduction edge passes over up to as many empty levels that are spread over fewer than ten atoms.", "run_times": ["r²SCAN and HSE06 on the channel's crystal (4 atoms): 11 s on 16 vCPUs (Intel Xeon).", "melt, quench and vibrations of the glass with PET-MAD, 6 runs (120 atoms): 2,187 to 2,687 s each on 4 vCPUs (AMD EPYC).", "r²SCAN relaxation of the glass in the DFT code, 6 runs (120 atoms): 238 to 759 s each on 16 vCPUs (AMD EPYC, Intel Xeon).", "levels of the glass in the DFT code, once with HSE06 and twice with dielectric-dependent PBE0, 6 runs (120 atoms): 521 to 837 s each on 16 vCPUs (AMD EPYC, Intel Xeon).", "melt and quench of the insulator on the channel with PET-MAD, 10 runs (302 atoms): 956 to 1,864 s each on 16 vCPUs (AMD EPYC, Intel Xeon).", "r²SCAN relaxation of the stack in the DFT code, 10 runs (392 atoms): 348 to 717 s each on 16 vCPUs (AMD EPYC, Intel Xeon)."]}